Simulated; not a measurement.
{"formula": "Y6Cu5Zn", "space_group": "Cmmm", "property": "orbital make-up of the electronic states", "method": {"name": "r²SCAN, with Löwdin's projections of the states", "program": "our DFT code", "known_error": "In our tests on 61 crystals, our DFT code and VASP agreed within 0.05 eV on a centre and 1 point on a share nine times in ten, but another choice of orbitals often changes a share by 10 to 60% of itself, and typically moves a centre by 0.1 eV, or by 0.3 for an early metal's d and 0.7 for a metal's p."}, "notes": ["Our DFT code projects the states on free atoms' orbitals, made orthogonal by Löwdin's method, and our own script averages over energy, so counts and shares are approximate.", "A shell's centre is the mean energy of the middle 80% of its filled states, over all its element's atoms, and its marks are the means around their 10% and 90% points. Its count includes its share of the bonds, so a formally empty shell has one too.", "In our tests against measurement (in arXiv:1505.05245 and arXiv:2007.11150), r²SCAN put the d states of Zn and Cd 1.6 to 3.2 eV too high.", "Energies are from the Fermi level, and states are counted down to −12 eV, or −17 for Y 4d and Zn 3d. A shell may have gaps between its marks, so its centre is a mean and needn't be a level. Weight in a distant band can pull a mark far out, and the centre too.", "Densities of states are of both spins, and are converged to about 5%, except beside narrow peaks and in dips. Those at the Fermi level are averaged over about 0.1 eV, so beside a steep edge they take in its tail.", "The rest of the states lies in shells that aren't named, such as most elements' outer s, or in no orbital, as between the atoms. Most metals' empty p shells aren't projected on, so their neighbours' counts and shares take in part of that weight.", "The d shell of Y is wide enough to take in part of the neighbours' states, so its weight in the filled states and at the Fermi level can be too high."], "values": {"filled_shells": {"Y 4d": {"electrons_per_atom": 2.3, "centre_eV": -1.95, "lower_mark_eV": -4.1, "upper_mark_eV": -0.3}, "Cu 3d": {"electrons_per_atom": 9.7, "centre_eV": -3.15, "lower_mark_eV": -3.5, "upper_mark_eV": -2.7}, "Zn 3d": {"electrons_per_atom": 9.9, "centre_eV": -7.3, "lower_mark_eV": -7.3, "upper_mark_eV": -7.3}}, "states_at_the_fermi_level_per_eV_per_atom": 0.52, "mean_states_per_eV_per_atom_in_ranges_from_the_fermi_level": {"−1.5 to 0 eV": 0.61, "−0.3 to 0 eV": 0.54, "0 to 0.3 eV": 0.57, "0 to 1.5 eV": 0.69}, "shares_at_the_fermi_level_percent": {"Y 4d": 66, "Cu 3d": 7, "the rest": 27}, "states_at_the_fermi_level_per_eV_per_atom_of_its_element": {"Y 4d": 0.69, "Cu 3d": 0.085, "Zn 3d": 0.011}}, "structure": {"cell": {"a": 4.922, "b": 14.76, "c": 6.956}, "sites": [["Y", "4k", 0, 0, 0.2452], ["Y", "8n", 0, 0.3314, 0.2481], ["Cu", "2b", 0.5, 0, 0], ["Cu", "4i", 0, 0.1665, 0], ["Cu", "4j", 0, 0.162, 0.5], ["Zn", "2c", 0.5, 0, 0.5]], "relaxed_in": "r²SCAN", "starting_structure": "a calculated one from the Alexandria database"}, "ground_state": {"method": "r²SCAN", "program": "our DFT code", "energy_above_hull_meV_per_atom": 19, "magnetic_order": "none"}, "notes_on_the_results": {"notes": ["Within 1.5 eV of the Fermi level the density of states, per eV and atom and averaged over about 0.1 eV, is highest (1.58) at +0.65 eV. It stays above half of that from +0.33 to +0.83 eV. Within 1.5 eV of the Fermi level it is lowest (0.099) at +1.15 eV."]}, "run_times": {"this_property": ["Our DFT code, r²SCAN single point with density of states (12 atoms, 320 k-points, 1,960-point k-mesh for the density of states): 54 s on 16 vCPUs (AMD EPYC)."]}}